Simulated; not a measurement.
{"film": "ScSi", "face": "ScSi(010)", "precursor": "Sc(Me-amd)Cp2", "co_reactants": ["Si3H8"], "abbreviations": {"HMe-amd": "N,N'-dimethylacetamidine, C4H10N2", "Me-amd": "N,N'-dimethylacetamidinate, C4H9N2", "CpH": "cyclopentadiene, C5H6", "Cp": "cyclopentadienyl, C5H5"}, "about": "A calculated cycle of thermal atomic layer deposition (ALD), in growth on one face of the film itself, so it says nothing of nucleation on another material. Its values are calculated, and use a measurement only where they say so. The precursor and the process may never have been tried, and volatility wasn't calculated. * marks an adsorbed species, (g) a gas and (s) a solid. Formulas show which atoms are joined, and no multiple bonds.", "caveat": "In rev-vdW-DF2's tests of this slab with Cl, CO and an adatom, a finer k-mesh than the energies' moved an energy of adsorption by up to 0.01 eV (0.6%), a wider cell (where the site was the same) by 0.007 eV (0.3%), and more held layers by 0.02 eV (1.1%), where the percentages are of those energies' mean size. Its low work function can bring the program's warning of density in the vacuum, but 7.5 Å more vacuum moved the energies of HN(CH₃)₂, CH₃ and Br by at most 0.001 eV (0.1% of their binding).", "series": ["Thermal ALD on ScSi(010) with Si3H8, in which the metal's precursor changes", "Thermal ALD on ScSi(010) from Sc(Me-amd)Cp2, in which the co-reactant changes", "Thermal ALD from Sc(Me-amd)Cp2 and Si3H8, in which the film or its face changes"], "conditions": "Sc(Me-amd)Cp2 at 10 Pa for 2 s, then Si3H8 at 100 Pa for 10 s, each followed by 5 s in vacuum.", "method": {"slab": "The slab was cut from the crystal at rev-vdW-DF2's lattice (a = 3.975, b = 9.870, c = 3.658 Å), and is 7.6 Å thick, with its lowest 50% of atoms held and Sc and Si outermost. In rev-vdW-DF2 it had the lowest surface energy of 26 endings of 9 low-index faces that aren't polar, each in its smallest cell, at chemical potentials midway between those of the film's equilibria with its two neighbouring solids.", "dft": "Plane-wave PAW DFT in our DFT code. Each adsorbed fragment and each step was calculated alone on a slab about 11 to 14 Å wide. Learned potentials proposed poses and paths, and rev-vdW-DF2 gave the structures and the adsorbates' harmonic vibrations. r²SCAN+rVV10, optB88-vdW and RPBE are single points on those. optB88-vdW is close kin to rev-vdW-DF2, so their agreement shows little. RPBE has no dispersion, and can leave a molecule unbound on those structures, which acts as a false barrier to its landing, so its kinetics means little for bulky precursors.", "network": "The steps were listed by rule: the loss of each ligand, the scissions of small fragments, chosen transfers of H and of ligands, and the ways to volatile products. A step outside that list may be faster. A metal complex or silane that any of our cycles doses is taken only in the pose in which it lands, even where a step makes it on the face. Some have a form that is lower by 0.2 to about 2 eV, so such a step can be far too slow. A larger ligand breaks down only by the one or two routes that a rough search with the learned potential PET-MAD found easiest, and takes H in one order. That choice matters: for one Ru precursor, adding other cycles' carbon fragments cut the growth 7 to 600 times, and the precursor's own deposition thousands of times.", "rates": "Harmonic transition-state theory, on the adsorbates' own modes less a saddle's lowest, with those under 50 cm⁻¹ raised to that, and ideal gases with their full entropy. There's no tunnelling, and equivalent paths count once. Diffusion and a molecule's landing in its adsorbed state are assumed to have no barrier. An atom joins or leaves a solid, with no barrier, as a bare adatom. On a flat face a lone one usually lies well above the solid, so the last ligand may leave more easily at a real step or island. A metal atom can also do so with one of the face's O, as at a kink, and in a further run with one halogen. Either can give etching, which may or may not be real. Where DFT's layers of a compound film's own elements, or of Al or Zn, gather into islands, atoms also pass straight between those and the solids, which can speed etching as well as growth, though a step's values are a lone adatom's. Other atoms first have to leave theirs.", "simulation": "Our own mean-field rate equations, with 15 sites a nm² and nothing fitted to measurements, ran from the clean face for up to 100 cycles. Residues can go on building up for thousands, so even a growth that isn't marked as still changing may later fall, or stop. By-products never return, one with a metal, Si or B but no C or H leaves no faster than its vapour pressure in that functional allows (where it isn't also a reactant, and the calculated solids and 100 Pa of O2 can make it up; RPBE's is often many powers of ten above the others', and can give false etching), and the face keeps its structure. In a cycle, residues stay on top and block the face, and a solid that their chemical potentials favour is only noted. The precursor was also run by itself, on the steps that all its cycles on this face share, and once more with its metal's carbides, nitrides, oxides and phosphides free to grow and one atomic layer of the film within reach. Any carbon of its own can also become graphite, with no barrier, in a third such run, and in no other. In those three its own O, and its N except on a nitride, are crowded as its other fragments are. No other solid has a surface of its own, so the model can miss the growth of an oxide that ends a real window. The cycles ended sooner only where they repeated exactly, or were very slow to integrate. Any others are marked as still changing if their deposit varied by over 5% plus 0.005 atoms a nm² in the last 30, unless they swing. A swing's mean can depend on the time steps. The metal and each calculated compound of the film's two elements can grow, with no barrier to nucleation or to mixing, though a bare metal atom reaches a compound only through its pure solid, and one atomic layer of the earlier film can react in each cycle, or in the whole of a reactant's run by itself. Many windows rest on that depth. Si or B that nothing takes up stays adsorbed, so its dose limits itself by assumption. Bare foreign adatoms that are under 1e-20 a site name no solid, unless the face also holds islands of them, or bare carbon chains.", "crowding": "A fragment's binding weakens as in DFT's layers of it, or of one with the same two or more atoms other than H, and steeply beyond the densest, which a small cell can make too sharp for a large ligand. Any other, and NH3, is raised by the layer's spreading pressure times its van der Waals footprint, and if it's volatile by at most its binding. Any attraction in DFT's layers is left out, unless single atoms gather into islands. A gas with a calculated vapour pressure counts as volatile above 1e-4 Pa, a sharp switch that can itself start or stop the growth. Only this cycle's own layers lend their curves, so another cycle on this face may crowd the same fragment differently. A molecule that may lie on top of the layer takes almost no room, so one that evaporates slowly can pile up past a layer. A metal complex's saddle is raised as its reactants are, and any other by the mean of its two sides. There are no hydrogen bonds between unlike species, so NH3 and H2O are hindered too much. In 5678 of our rev-vdW-DF2 calculations of a fragment or a saddle in a layer of another, made after this rule was chosen, the mean rise was 0.52 eV, and 0.80 eV by this rule, whose mean error was 0.50 eV (77% of the rises' mean size). 40% of those layers were of O, CO, Cl or F, and 75% on pure metals. A full layer can jam, since a step's products need their whole size in it, which can give a false lack of growth. Growth can be very sensitive to those sizes: making one residue 7% smaller cut one cycle's a hundredfold, and giving fragments that differ only in H their own sizes, in place of one, moved some onsets by over 200 K, in several functionals alike. The model also assumes that H crowds only H, that bare metal atoms crowd only each other, that a co-reactant's own O, N, halogen, Si, B, Al or Zn species crowd only each other (but for O beside a halide or oxide precursor), and that all the rest crowd each other. In DFT's layers those groups do crowd each other. The assumption stands in for a real layer's defects and for reactions on top of it, so the groups' amounts can add up to more than a real face holds. One further run has a single group. Where a layer was calculated in two cells, and its lone fragment binds more strongly in the wider one than in the narrower, that gain is left out, as is any smaller repulsion."}, "checks_against_measurements": ["This model missed our pass mark against published processes (70% of each outcome right, and temperatures within 50 K, better than guessing their median and 75% in order). So did an earlier version, whose cases guided its changes. It ran at its own doses, on flat faces, and is fitted to no case, but wasn't built blind to any. Growth counted, self-limited or not, at any temperature that the paper tried, unless one foreign solid stayed favoured. The figures are rev-vdW-DF2's. Its new cases are too few for a pass. Of 6 processes that grew the metal, it grew it in 3, but all of those are just old cases with one more dose. In 6 that grew an oxide or a nitride, it grew no metal, but nothing else either. For 7 precursors, its temperatures of decomposition were a mean 219 K from the published ones (42% of the absolute temperature; +162 K with its sign), or 120 K (23%; +40 K) if their carbon can become graphite, against 85 K for guessing their median. Many of the published ones are only upper bounds, and one is disputed. On the old cases, which are no test of the changes, it grew the metal in 19 of the 24 that did (RPBE in 4, and rev-vdW-DF2 in 2 if every adsorbate crowds every other), and wrongly in 3 of the 11 that didn't. It was off by 78 K (16%; +58 K) in 18 lowest reported temperatures of growth, against 47 K for guessing, and by 267 K (50%; +255 K) in 8 of decomposition, or 126 K (24%; +37 K) with graphite, against 86 K. Temperatures outside 50 to 650 °C count as those ends, and without graphite 9 of the 15 precursors didn't decompose below 650 °C. Most of the processes that grew the metal burn the ligands of Ru, Rh or Ir, and none confirms the model's growth from a chloride, or of a silicide or an aluminide.", "The model also missed our pass mark on published processes for Co, Cu, Ni, Pt, W and four nitrides, with no silicide or aluminide among them. They were listed beforehand, but the model was then changed after runs on closely related cycles, and a few weren't calculated. In rev-vdW-DF2 it grew the metal in 13 of 15 that did (7 if every adsorbate crowds every other, and 4 in RPBE), though two of those were only a Cu precursor's own decomposition. The count stayed at 13 until more of nitrogen's steps were added, which made it 14, but that came after these results had been seen, so the gain is no test. It grew the metal in just 2 of 12 more that had been set aside as poorer tests. It grew a conducting nitride in 2 of 10 that did, and only from 450 °C. Of 28 that gave an oxide, another nitride or nothing, it wrongly grew the conductor in 11 (4 with that crowding), and nothing in 14. With O₂ or O₃ as the only co-reactant, all 12 processes of Co, Cu, Ni and W really gave oxides, but it gave the metal in 7. It was off by a mean 122 K (23% of the absolute temperature; +89 K with its sign) in 11 lowest reported temperatures of growth, most of all on the nitrides, against 79 K for guessing their median. In 11 temperatures of decomposition, many only bounds and none on Cu or Ni, it was off by 264 K (51%; +264 K), or 135 K (26%; +84 K) with graphite, against 66 K. Those figures count as 650 °C the 2 that didn't grow below that, and the 7 that didn't decompose (1 with graphite).", "Against the tabulated enthalpies of 26 whole reactions of 12 precursors (halides, carbonyls and RuO₄), for each molecule of precursor, the mean absolute error was 1.57 eV (47% of the mean size) in rev-vdW-DF2, 1.59 (47%) in r²SCAN+rVV10, 1.94 (57%) in optB88-vdW and 1.76 (52%) in RPBE. Every one was too far uphill in every method, so the methods' spread doesn't show this error. VASP repeated three of them in all but RPBE, and was a further 0.05 to 0.36 eV uphill (2% to 13% of the error). In rev-vdW-DF2, 93 differences between them of over 0.3 eV (5.1 on average) were 15% off, and 95% had the right sign. So rev-vdW-DF2 missed our pass mark (0.5 eV and 15%). For 3 that burn two precursors' ligands, the mean absolute error was 5.53 eV (8.9% of the mean size) in rev-vdW-DF2, 4.46 (7.1%) in r²SCAN+rVV10, 5.67 (9.1%) in optB88-vdW and 4.88 (7.8%) in RPBE. So rev-vdW-DF2 missed our pass mark (the same).", "Against 15 barriers of small molecules on Ru, Rh, Ir and NiAl, derived from measurements (three are those of functionals that match molecular beams, one of them RPBE), the mean absolute error was 0.41 eV (46% of the mean size) in rev-vdW-DF2, 0.50 (55%) in r²SCAN+rVV10, 0.35 (39%) in optB88-vdW and 0.16 (18%) in RPBE. On average rev-vdW-DF2 put the 7 from the gas 0.56 eV (77%) too low, the 5 splittings on the surface 0.29 eV (31%) too low and the 3 recombinations 0.28 eV (22%) too high. In rev-vdW-DF2, 29 differences between them of over 0.2 eV (0.87 on average) were 58% off, and 86% had the right sign. So rev-vdW-DF2 missed our pass mark (0.2 eV and 25%, with differences under 50% off and 85% right in sign). RPBE met it. Trends between faces are barely tested. No measured case had a halogen, a precursor or a large ligand, or was on Mo or a silicide.", "Against 9 binding energies of H, O and small molecules on Ru, Rh and Ir, derived from measurements, the mean absolute error was 0.33 eV (29% of the mean size) in rev-vdW-DF2, 0.49 (43%) in r²SCAN+rVV10, 0.33 (29%) in optB88-vdW and 0.29 (25%) in RPBE. In rev-vdW-DF2, all of them were too strong. RPBE's error is mostly that of NH₃ and two alkanes, which it binds too weakly or not at all. In rev-vdW-DF2, 7 differences between them of over 0.2 eV (0.61 on average) were 25% off, and 100% had the right sign. So rev-vdW-DF2 missed our pass mark (0.2 eV and 25%, with differences under 50% off and 85% right in sign). Trends between faces are barely tested. No measured case had a halogen, a precursor or a large ligand, or was on Mo or a compound."], "this_network": {"fragments": 91, "steps": {"with a saddle": 131, "with no saddle on their lowest proposed path": 3, "with an estimated top": 3, "left out for want of a value": 1}, "layers": 18, "left_out": ["Sc(Me-amd)Cp2* + H* → ScCp2* + HMe-amd*"]}, "how_steps_are_given": "Each functional's list is the reaction energy and the barrier (electronic, in eV), and log10 of the rate constant per second at 200, 300 and 400 °C. All are for the bare face, and count from reactants that lie apart, so crowding changes them. A rate is the constant times each reactant's coverage, and a landing's is for one site at its dose's pressure. The bonds and the prefactor are rev-vdW-DF2's, and the prefactor goes with the electronic barrier at 300 °C. The lists of fastest steps rank only scissions, chosen transfers and desorption, and not additions or most other reverse steps, which may be faster.", "cycle": {"simulation": "rev-vdW-DF2's at 400 °C", "outcome": "no growth of ScSi, with solid SiC favoured", "route": "A closed route for one unit of film, which doesn't run at any useful rate. It's pieced together from the commonest steps in any of that simulation's cycles, with a preference for taking up a co-reactant and for ordinary by-products.", "net": {"reaction": "Sc(Me-amd)Cp2(g) + 1/3 Si3H8(g) → ScSi(s) + 2 CpH(g) + C2H4(g) + 2 HCN(g) + 11/6 H2(g)", "agreement": "The functionals agree on the sign at 300 °C, where they differ by up to 1.93 eV, or 157% of its mean size.", "by_other_methods": {"about": "Enthalpy at 298 K, partly from measurement. The gases and the solid's free atoms are in each method, in Gaussians, with rev-vdW-DF2's vibrations. The atoms condense by their elements' measured enthalpies of sublimation (CRC Handbook, 2000), and a compound forms from its elements in rev-vdW-DF2. It has no spin–orbit coupling, whose lowering of a heavy atom would put deposition further downhill. No rate or simulation uses it. Against the tabulated enthalpies of 12 reductions of gaseous halides and oxides by H₂, the mean absolute error was 0.46 eV (20% of the mean size) in ωB97M-V, 0.55 (23%) in ωB97M(2) and 0.35 (15%) in CCSD(T). So ωB97M-V missed our pass mark (0.5 eV and 15%). On the 26 reactions by which the slabs' methods were checked, the mean absolute error was 0.72 eV (21% of the mean size) in ωB97M-V, 0.85 (25%) in ωB97M(2) and 0.32 (9.4%) in CCSD(T). On the 3 that burn ligands, the mean absolute error was 1.68 eV (2.7% of the mean size) in ωB97M-V, 1.68 (2.7%) in ωB97M(2) and 0.32 (2.1%) in CCSD(T) (on the 1 that gave a value). No scored case had Rh or Ir.", "enthalpy_at_25_°C_eV": {"CCSD(T)": 5.57, "ωB97M-V": 5.61, "ωB97M(2)": 5.6}}}, "doses": [{"dose": "Sc(Me-amd)Cp2", "sum": "Sc(Me-amd)Cp2(g) + 1/18 CN* + 17/18 Si* + 0.4722 C* → 17/18 ScSi(s) + 1/18 Sc(CH3NC(CH3)NCH2)* + 2 CpH(g) + 0.4722 cyclo[CCCCHCH]* + 35/18 HCN(g) + 11/6 H2(g)", "steps": [{"step": "Sc(Me-amd)Cp2(g) → Sc(Me-amd)Cp2*", "rev-vdW-DF2": [-2.62, 0.0, 3.7, 3.7, 3.6], "r²SCAN+rVV10": [-2.67, 0.0, 3.7, 3.7, 3.6], "optB88-vdW": [-2.8, 0.0, 3.7, 3.7, 3.6], "RPBE": [0.06, 0.06, -6.1, -5.9, -5.7]}, {"step": "Sc(Me-amd)Cp2* → Sc(Me-amd)(Cp)* + (Cp)*", "rev-vdW-DF2": [-0.71, 0.1, 12.4, 12.6, 12.7], "r²SCAN+rVV10": [-0.68, 0.09, 12.5, 12.6, 12.7], "optB88-vdW": [-0.67, 0.07, 12.7, 12.8, 12.9], "RPBE": [-1.14, 0.0, 13.0, 13.1, 13.1], "bonds_at_the_saddle": "Sc–C 3.10 Å", "log10_prefactor": 13.4}, {"step": "Sc(Me-amd)(Cp)* → Sc(Me-amd)* + (Cp)*", "rev-vdW-DF2": [1.22, 1.71, -4.7, -1.6, 0.6], "r²SCAN+rVV10": [1.19, 1.7, -4.5, -1.5, 0.7], "optB88-vdW": [1.2, 1.64, -3.9, -0.9, 1.2], "RPBE": [1.04, 1.59, -3.4, -0.5, 1.5], "bonds_at_the_saddle": "Sc–C 3.18 Å", "log10_prefactor": 13.5}, {"step": "Sc(Me-amd)* → Sc(CH3NC(CH3)NCH2)* + H*", "rev-vdW-DF2": [0.11, 1.01, 3.6, 5.2, 6.3], "r²SCAN+rVV10": [0.11, 1.07, 2.9, 4.6, 5.8], "optB88-vdW": [0.07, 1.01, 3.6, 5.2, 6.3], "RPBE": [0.16, 1.1, 2.6, 4.4, 5.6], "bonds_at_the_saddle": "C–H 1.71 Å", "log10_prefactor": 14.1}, {"step": "Sc(CH3NC(CH3)NCH2)* → Sc* + CH3NC(CH3)NCH2*", "times": "17/18", "rev-vdW-DF2": [1.33, 1.63, -4.8, -1.7, 0.4], "r²SCAN+rVV10": [1.5, 1.83, -6.8, -3.5, -1.1], "optB88-vdW": [1.31, 1.59, -4.3, -1.4, 0.7], "RPBE": [1.13, 1.56, -4.0, -1.1, 0.9], "bonds_at_the_saddle": "Sc–N 4.23 Å", "log10_prefactor": 12.6}, {"step": "CH3NC(CH3)NCH2* → CH3NC(CH3)N* + CH2*", "times": "17/18", "rev-vdW-DF2": [-0.04, 1.3, 0.6, 2.9, 4.5], "r²SCAN+rVV10": [-0.09, 1.41, -0.6, 1.9, 3.7], "optB88-vdW": [-0.08, 1.22, 1.4, 3.6, 5.1], "RPBE": [-0.13, 1.29, 0.7, 3.0, 4.7], "bonds_at_the_saddle": "C–N 2.28 Å", "log10_prefactor": 14.3}, {"step": "CH3NC(CH3)N* → CH3CNCH3* + N*", "times": "17/18", "rev-vdW-DF2": [0.52, 1.04, 1.6, 3.4, 4.7], "r²SCAN+rVV10": [0.6, 1.09, 1.1, 3.0, 4.3], "optB88-vdW": [0.5, 1.04, 1.5, 3.3, 4.6], "RPBE": [0.79, 1.46, -2.9, -0.3, 1.5], "bonds_at_the_saddle": "C–N 1.95 Å", "log10_prefactor": 12.5}, {"step": "CH3CNCH3* → CH3NCCH2* + H*", "times": "17/18", "rev-vdW-DF2": [-0.31, 0.74, 5.6, 6.7, 7.4], "r²SCAN+rVV10": [-0.33, 0.8, 5.0, 6.1, 7.0], "optB88-vdW": [-0.32, 0.76, 5.4, 6.5, 7.3], "RPBE": [0.05, 1.14, 1.3, 3.1, 4.4], "bonds_at_the_saddle": "C–H 1.71 Å", "log10_prefactor": 13.1}, {"step": "CH3NCCH2* → CH3NCCH* + H*", "times": "17/18", "rev-vdW-DF2": [-0.14, 0.87, 5.5, 6.9, 7.8], "r²SCAN+rVV10": [-0.17, 0.9, 5.1, 6.6, 7.6], "optB88-vdW": [-0.21, 0.82, 6.0, 7.3, 8.2], "RPBE": [-0.19, 0.87, 5.4, 6.8, 7.8], "bonds_at_the_saddle": "C–H 1.86 Å", "log10_prefactor": 14.5}, {"step": "CH3NCCH* → CH3N* + CHC*", "times": "17/18", "rev-vdW-DF2": [0.88, 1.4, -0.9, 1.6, 3.3], "r²SCAN+rVV10": [0.93, 1.47, -1.7, 0.9, 2.8], "optB88-vdW": [0.81, 1.34, -0.3, 2.1, 3.7], "RPBE": [0.96, 1.49, -1.9, 0.7, 2.6], "bonds_at_the_saddle": "C–N 2.18 Å", "log10_prefactor": 13.8}, {"step": "CH3N* → CH2N* + H*", "times": "17/18", "rev-vdW-DF2": [-0.01, 0.71, 7.3, 8.3, 9.0], "r²SCAN+rVV10": [-0.01, 0.77, 6.7, 7.8, 8.6], "optB88-vdW": [-0.07, 0.71, 7.2, 8.3, 9.0], "RPBE": [-0.14, 0.65, 7.9, 8.8, 9.5], "bonds_at_the_saddle": "C–H 1.69 Å", "log10_prefactor": 14.5}, {"step": "CH2N* → HCN* + H*", "times": "17/18", "rev-vdW-DF2": [0.19, 0.78, 5.9, 7.1, 7.9], "r²SCAN+rVV10": [0.18, 0.86, 5.0, 6.4, 7.3], "optB88-vdW": [0.11, 0.78, 5.9, 7.1, 7.9], "RPBE": [0.17, 0.87, 4.9, 6.3, 7.2], "bonds_at_the_saddle": "C–H 1.60 Å", "log10_prefactor": 13.9}, {"step": "CHC* → C2* + H*", "times": "17/18", "rev-vdW-DF2": [-0.18, 0.83, 5.2, 6.5, 7.5], "r²SCAN+rVV10": [-0.22, 0.86, 4.8, 6.2, 7.2], "optB88-vdW": [-0.19, 0.89, 4.5, 6.0, 7.0], "RPBE": [-0.1, 0.98, 3.6, 5.2, 6.3], "bonds_at_the_saddle": "C–H 1.62 Å", "log10_prefactor": 13.8}, {"step": "CH2* → CH* + H*", "times": "17/18", "rev-vdW-DF2": [-0.17, 0.93, 4.3, 5.8, 6.9], "r²SCAN+rVV10": [-0.21, 1.01, 3.5, 5.1, 6.3], "optB88-vdW": [-0.22, 0.93, 4.3, 5.8, 6.9], "RPBE": [-0.18, 1.0, 3.5, 5.2, 6.3], "bonds_at_the_saddle": "C–H 1.65 Å", "log10_prefactor": 14.0}, {"step": "C2* + CH* → CHCC*", "times": "0.4722", "rev-vdW-DF2": [-0.28, 1.09, 1.1, 3.1, 4.6], "r²SCAN+rVV10": [-0.22, 1.19, 0.0, 2.2, 3.8], "optB88-vdW": [-0.27, 1.14, 0.6, 2.7, 4.2], "RPBE": [-0.32, 1.17, 0.3, 2.4, 4.0], "bonds_at_the_saddle": "C–C 2.10 Å", "log10_prefactor": 12.7}, {"step": "CH* → C* + H*", "times": "0.4722", "rev-vdW-DF2": [0.51, 1.23, 0.9, 3.0, 4.5], "r²SCAN+rVV10": [0.59, 1.33, -0.1, 2.2, 3.8], "optB88-vdW": [0.5, 1.21, 1.2, 3.2, 4.7], "RPBE": [0.7, 1.29, 0.3, 2.5, 4.1], "bonds_at_the_saddle": "C–H 1.84 Å", "log10_prefactor": 13.8}, {"step": "(Cp)* + H* → CpH*", "times": "2", "rev-vdW-DF2": [0.98, 1.2, 0.1, 2.3, 3.9], "r²SCAN+rVV10": [1.05, 1.3, -1.0, 1.4, 3.1], "optB88-vdW": [1.03, 1.28, -0.8, 1.6, 3.3], "RPBE": [1.17, 1.3, -1.0, 1.5, 3.2], "bonds_at_the_saddle": "C–H 1.38 Å", "log10_prefactor": 12.9}, {"step": "CpH* → CpH(g)", "times": "2", "rev-vdW-DF2": [1.43, 1.43, 1.7, 4.3, 6.1], "r²SCAN+rVV10": [1.5, 1.5, 0.9, 3.7, 5.6], "optB88-vdW": [1.49, 1.49, 1.0, 3.8, 5.7], "RPBE": [0.31, 0.31, 13.0, 13.1, 13.1], "log10_prefactor": 16.9}, {"step": "CHCC* + H* → CHCHC*", "times": "0.4722", "rev-vdW-DF2": [-0.42, 1.19, 0.1, 2.3, 3.8], "r²SCAN+rVV10": [-0.43, 1.29, -1.0, 1.4, 3.1], "optB88-vdW": [-0.4, 1.25, -0.5, 1.8, 3.4], "RPBE": [-0.47, 1.26, -0.6, 1.7, 3.3], "bonds_at_the_saddle": "C–H 1.62 Å", "log10_prefactor": 12.8}, {"step": "CHCHC* + C2* → CCHCHCC*", "times": "0.4722", "rev-vdW-DF2": [0.15, 1.11, 0.4, 2.5, 4.0], "r²SCAN+rVV10": [0.25, 1.2, -0.5, 1.7, 3.3], "optB88-vdW": [0.23, 1.18, -0.3, 1.9, 3.5], "RPBE": [0.22, 1.22, -0.7, 1.6, 3.2], "bonds_at_the_saddle": "C–C 1.92 Å", "log10_prefactor": 12.3}, {"step": "CCHCHCC* → cyclo[CCCCHCH]*", "times": "0.4722", "rev-vdW-DF2": [-0.82, 0.22, 10.2, 10.7, 11.0], "r²SCAN+rVV10": [-0.88, 0.27, 9.8, 10.3, 10.7], "optB88-vdW": [-0.79, 0.23, 10.2, 10.6, 11.0], "RPBE": [-0.9, 0.24, 10.1, 10.6, 10.9], "bonds_at_the_saddle": "C–C 2.30 Å", "log10_prefactor": 12.6}, {"step": "C* + N* → CN*", "times": "17/18", "rev-vdW-DF2": [-0.91, 1.04, 2.2, 4.1, 5.5], "r²SCAN+rVV10": [-1.04, 1.02, 2.4, 4.3, 5.6], "optB88-vdW": [-0.96, 1.01, 2.5, 4.4, 5.7], "RPBE": [-1.39, 0.86, 4.1, 5.7, 6.8], "bonds_at_the_saddle": "C–N 2.06 Å", "log10_prefactor": 13.2}, {"step": "CN* + H* → HCN*", "rev-vdW-DF2": [0.59, 1.15, 0.8, 2.9, 4.3], "r²SCAN+rVV10": [0.69, 1.25, -0.4, 1.9, 3.5], "optB88-vdW": [0.64, 1.23, -0.2, 2.1, 3.7], "RPBE": [0.65, 1.23, -0.1, 2.1, 3.7], "bonds_at_the_saddle": "C–H 1.42 Å", "log10_prefactor": 13.0}, {"step": "HCN* → HCN(g)", "times": "35/18", "rev-vdW-DF2": [1.78, 1.78, -2.2, 1.1, 3.3], "r²SCAN+rVV10": [1.89, 1.89, -3.3, 0.1, 2.5], "optB88-vdW": [1.86, 1.86, -3.0, 0.3, 2.7], "RPBE": [1.28, 1.28, 3.1, 5.4, 7.0], "log10_prefactor": 16.7}, {"step": "2 H* → H2*", "times": "11/6", "rev-vdW-DF2": [0.55, 1.13, 2.1, 4.2, 5.7], "r²SCAN+rVV10": [0.62, 1.21, 1.3, 3.5, 5.1], "optB88-vdW": [0.6, 1.19, 1.5, 3.7, 5.2], "RPBE": [0.55, 1.19, 1.5, 3.7, 5.2], "bonds_at_the_saddle": "H–H 1.36 Å", "log10_prefactor": 14.1}, {"step": "H2* → H2(g)", "times": "11/6", "rev-vdW-DF2": [0.22, 0.22, 11.9, 12.1, 12.3], "r²SCAN+rVV10": [0.24, 0.24, 11.7, 11.9, 12.1], "optB88-vdW": [0.22, 0.22, 11.8, 12.1, 12.2], "RPBE": [0.05, 0.05, 13.0, 13.1, 13.1], "log10_prefactor": 14.0}, {"step": "Sc* → Sc(s)", "times": "17/18"}, {"step": "Sc(s) + Si* → ScSi(s)", "times": "17/18"}]}, {"dose": "Si3H8", "sum": "1/18 Sc(CH3NC(CH3)NCH2)* + 1/3 Si3H8(g) + 0.4722 cyclo[CCCCHCH]* → 1/18 ScSi(s) + C2H4(g) + 1/18 HCN(g) + 1/18 CN* + 17/18 Si* + 0.4722 C*", "steps": [{"step": "Sc(CH3NC(CH3)NCH2)* → Sc* + CH3NC(CH3)NCH2*", "times": "1/18", "values": "as above"}, {"step": "CH3NC(CH3)NCH2* → CH3NC(CH3)N* + CH2*", "times": "1/18", "values": "as above"}, {"step": "CH3NC(CH3)N* → CH3CNCH3* + N*", "times": "1/18", "values": "as above"}, {"step": "Si3H8(g) → Si3H8*", "times": "1/3", "rev-vdW-DF2": [-2.28, 0.0, 4.9, 4.9, 4.8], "r²SCAN+rVV10": [-2.36, 0.0, 4.9, 4.9, 4.8], "optB88-vdW": [-2.22, 0.0, 4.9, 4.9, 4.8], "RPBE": [-0.95, 0.0, 4.9, 4.9, 4.8]}, {"step": "cyclo[CCCCHCH]* → CCHCHCC*", "times": "0.4722", "rev-vdW-DF2": [0.82, 1.04, 2.5, 4.4, 5.7], "r²SCAN+rVV10": [0.88, 1.15, 1.4, 3.5, 4.9], "optB88-vdW": [0.79, 1.02, 2.7, 4.6, 5.9], "RPBE": [0.9, 1.13, 1.5, 3.6, 5.0], "bonds_at_the_saddle": "C–C 2.30 Å", "log10_prefactor": 13.6}, {"step": "Si3H8* → SiH3SiH2* + SiH3*, with no saddle by assumption", "times": "1/3", "note": "Many starts of Si3H8* fell apart as they relaxed on the learned potential PET-MAD, so the simulation lets it split and rejoin with no saddle, beside any path that has one. DFT didn't test that."}, {"step": "CCHCHCC* → CHCHC* + C2*", "times": "0.4722", "rev-vdW-DF2": [-0.15, 0.96, 3.1, 4.8, 6.1], "r²SCAN+rVV10": [-0.25, 0.96, 3.1, 4.9, 6.1], "optB88-vdW": [-0.23, 0.95, 3.2, 4.9, 6.1], "RPBE": [-0.22, 1.0, 2.7, 4.5, 5.8], "bonds_at_the_saddle": "C–C 1.92 Å", "log10_prefactor": 13.3}, {"step": "CH3CNCH3* → CH3NCCH2* + H*", "times": "1/18", "values": "as above"}, {"step": "CH3NCCH2* → CH3NCCH* + H*", "times": "1/18", "values": "as above"}, {"step": "CH3NCCH* → CH3N* + CHC*", "times": "1/18", "values": "as above"}, {"step": "SiH3SiH2* → SiH2* + SiH3*", "times": "1/3", "rev-vdW-DF2": [-0.04, 0.67, 6.1, 7.1, 7.9], "r²SCAN+rVV10": [-0.05, 0.7, 5.7, 6.9, 7.7], "optB88-vdW": [0.02, 0.8, 4.6, 6.0, 6.9], "RPBE": [-0.07, 0.84, 4.2, 5.6, 6.6], "bonds_at_the_saddle": "Si–Si 2.65 Å", "log10_prefactor": 13.0}, {"step": "CHCHC* → CHCC* + H*", "times": "0.4722", "rev-vdW-DF2": [0.42, 1.61, -2.2, 0.5, 2.5], "r²SCAN+rVV10": [0.43, 1.72, -3.4, -0.4, 1.6], "optB88-vdW": [0.4, 1.65, -2.6, 0.2, 2.2], "RPBE": [0.47, 1.73, -3.5, -0.5, 1.6], "bonds_at_the_saddle": "C–H 1.62 Å", "log10_prefactor": 14.7}, {"step": "CHCC* → C2* + CH*", "times": "0.4722", "rev-vdW-DF2": [0.28, 1.37, -1.5, 1.0, 2.7], "r²SCAN+rVV10": [0.22, 1.41, -1.9, 0.6, 2.4], "optB88-vdW": [0.27, 1.41, -1.9, 0.6, 2.4], "RPBE": [0.32, 1.49, -2.7, -0.1, 1.8], "bonds_at_the_saddle": "C–C 2.10 Å", "log10_prefactor": 13.0}, {"step": "CH3N* → CH2N* + H*", "times": "1/18", "values": "as above"}, {"step": "CH2N* → HCN* + H*", "times": "1/18", "values": "as above"}, {"step": "HCN* → HCN(g)", "times": "1/18", "values": "as above"}, {"step": "SiH3* → SiH2* + H*", "times": "2/3", "rev-vdW-DF2": [-0.17, 0.23, 10.7, 10.9, 11.1], "r²SCAN+rVV10": [-0.18, 0.24, 10.5, 10.8, 11.0], "optB88-vdW": [-0.1, 0.31, 9.8, 10.2, 10.5], "RPBE": [-0.03, 0.41, 8.7, 9.3, 9.7], "bonds_at_the_saddle": "Si–H 1.97 Å", "log10_prefactor": 12.9}, {"step": "SiH2* → SiH* + H*", "rev-vdW-DF2": [-0.46, 0.2, 11.2, 11.6, 11.8], "r²SCAN+rVV10": [-0.52, 0.22, 11.0, 11.4, 11.7], "optB88-vdW": [-0.5, 0.22, 11.1, 11.5, 11.7], "RPBE": [-0.5, 0.22, 11.0, 11.4, 11.7], "bonds_at_the_saddle": "Si–H 2.05 Å", "log10_prefactor": 13.3}, {"step": "CH2* → CH* + H*", "times": "1/18", "values": "as above"}, {"step": "SiH* → Si* + H*", "rev-vdW-DF2": [-0.17, 0.4, 9.0, 9.7, 10.2], "r²SCAN+rVV10": [-0.24, 0.42, 8.8, 9.5, 10.1], "optB88-vdW": [-0.21, 0.41, 8.9, 9.6, 10.1], "RPBE": [-0.25, 0.41, 8.9, 9.6, 10.2], "bonds_at_the_saddle": "Si–H 2.40 Å", "log10_prefactor": 13.2}, {"step": "CH* → C* + H*", "times": "0.5278", "values": "as above"}, {"step": "C2* + H* → CHC*", "times": "17/18", "rev-vdW-DF2": [0.18, 1.01, 2.5, 4.3, 5.6], "r²SCAN+rVV10": [0.22, 1.09, 1.6, 3.6, 5.0], "optB88-vdW": [0.19, 1.08, 1.7, 3.7, 5.1], "RPBE": [0.1, 1.08, 1.7, 3.7, 5.1], "bonds_at_the_saddle": "C–H 1.62 Å", "log10_prefactor": 13.2}, {"step": "CHC* + H* → CH2C*", "rev-vdW-DF2": [-0.16, 0.74, 4.9, 6.3, 7.2], "r²SCAN+rVV10": [-0.18, 0.8, 4.2, 5.7, 6.7], "optB88-vdW": [-0.1, 0.8, 4.3, 5.7, 6.8], "RPBE": [-0.14, 0.82, 4.0, 5.5, 6.6], "bonds_at_the_saddle": "C–H 1.83 Å", "log10_prefactor": 12.7}, {"step": "CH2C* + H* → CH2CH*", "rev-vdW-DF2": [-0.12, 0.76, 5.2, 6.7, 7.7], "r²SCAN+rVV10": [-0.11, 0.84, 4.4, 5.9, 7.0], "optB88-vdW": [-0.12, 0.8, 4.7, 6.2, 7.3], "RPBE": [-0.31, 0.85, 4.3, 5.9, 7.0], "bonds_at_the_saddle": "C–H 1.79 Å", "log10_prefactor": 13.3}, {"step": "CH2CH* + H* → C2H4*", "rev-vdW-DF2": [-0.11, 0.79, 4.8, 6.2, 7.2], "r²SCAN+rVV10": [-0.12, 0.86, 3.9, 5.5, 6.6], "optB88-vdW": [-0.06, 0.84, 4.2, 5.7, 6.8], "RPBE": [-0.1, 0.87, 3.8, 5.4, 6.5], "bonds_at_the_saddle": "C–H 1.87 Å", "log10_prefactor": 13.1}, {"step": "C2H4* → C2H4(g)", "rev-vdW-DF2": [0.91, 0.91, 6.4, 8.1, 9.2], "r²SCAN+rVV10": [1.02, 1.02, 5.3, 7.2, 8.4], "optB88-vdW": [0.96, 0.96, 5.9, 7.6, 8.9], "RPBE": [0.35, 0.35, 12.4, 13.1, 13.1], "log10_prefactor": 16.1}, {"step": "C* + N* → CN*", "times": "1/18", "values": "as above"}, {"step": "Sc* → Sc(s)", "times": "1/18", "values": "as above"}, {"step": "Sc(s) + Si* → ScSi(s)", "times": "1/18", "values": "as above"}]}]}, "competing_reactions": {"fastest_steps_of_each_reactant_and_ligand": {"Sc(Me-amd)Cp2*": [{"step": "Sc(Me-amd)Cp2* → Sc(Me-amd)(Cp)* + (Cp)*", "values": "as above"}, {"step": "Sc(Me-amd)Cp2* → Sc(cyclo[CCHCHCHCH])(Me-amd)(Cp)* + H*", "rev-vdW-DF2": [-0.24, 0.94, 5.0, 6.5, 7.5], "r²SCAN+rVV10": [-0.31, 0.99, 4.4, 6.0, 7.2], "optB88-vdW": [-0.29, 0.95, 4.9, 6.4, 7.5], "RPBE": [-0.32, 0.95, 4.9, 6.4, 7.5], "bonds_at_the_saddle": "C–H 1.67 Å", "log10_prefactor": 14.7}, {"step": "Sc(Me-amd)Cp2* → ScCp2* + Me-amd*", "rev-vdW-DF2": [-0.17, 0.87, 4.5, 6.2, 7.3], "r²SCAN+rVV10": [-0.22, 0.84, 4.9, 6.5, 7.6], "optB88-vdW": [-0.09, 0.85, 4.7, 6.3, 7.5], "RPBE": [-0.82, 0.54, 8.1, 9.1, 9.8], "bonds_at_the_saddle": "Sc–N 2.65 Å", "log10_prefactor": 13.8}, {"step": "Sc(Me-amd)Cp2* → Sc(Me-amd)Cp2(g)", "rev-vdW-DF2": [2.62, 2.62, -5.8, -0.9, 2.4], "r²SCAN+rVV10": [2.67, 2.67, -6.3, -1.4, 2.0], "optB88-vdW": [2.8, 2.8, -7.7, -2.6, 1.0], "RPBE": [-0.06, 0.0, 13.0, 13.1, 13.1], "log10_prefactor": 22.1}], "Si3H8*": [{"step": "Si3H8* → SiH3SiH2* + SiH3*, with no saddle by assumption", "values": "as above"}, {"step": "Si3H8* → SiH3SiH2SiH2* + H*", "rev-vdW-DF2": [-0.3, 0.09, 12.8, 12.9, 13.0], "r²SCAN+rVV10": [-0.28, 0.13, 12.3, 12.5, 12.7], "optB88-vdW": [-0.34, 0.09, 12.8, 12.9, 13.0], "RPBE": [-0.34, 0.09, 12.8, 12.9, 13.0], "bonds_at_the_saddle": "Si–H 2.19 Å", "log10_prefactor": 13.7}, {"step": "Si3H8* → SiH3SiH2* + SiH3*", "rev-vdW-DF2": [-0.55, 0.1, 12.3, 12.6, 12.7], "r²SCAN+rVV10": [-0.57, 0.16, 11.7, 12.1, 12.3], "optB88-vdW": [-0.7, 0.05, 12.8, 13.0, 13.1], "RPBE": [-0.82, 0.07, 12.6, 12.8, 12.9], "bonds_at_the_saddle": "Si–Si 3.32 Å", "log10_prefactor": 13.5}, {"step": "Si3H8* → Si3H8(g)", "rev-vdW-DF2": [2.28, 2.28, -4.9, -0.6, 2.4], "r²SCAN+rVV10": [2.36, 2.36, -5.8, -1.3, 1.8], "optB88-vdW": [2.22, 2.22, -4.3, -0.1, 2.8], "RPBE": [0.95, 0.95, 9.3, 11.1, 12.4], "log10_prefactor": 19.4}], "Me-amd*": [{"step": "Me-amd* → CH3NC(CH3)NCH2* + H*", "rev-vdW-DF2": [0.45, 1.42, -0.4, 1.9, 3.6], "r²SCAN+rVV10": [0.49, 1.54, -1.6, 0.9, 2.7], "optB88-vdW": [0.4, 1.45, -0.7, 1.7, 3.4], "RPBE": [0.57, 1.53, -1.6, 0.9, 2.7], "bonds_at_the_saddle": "C–H 1.84 Å", "log10_prefactor": 14.4}, {"step": "Me-amd* → CH3CNCH3* + CH3N*", "rev-vdW-DF2": [0.76, 1.65, -4.0, -1.2, 0.8], "r²SCAN+rVV10": [0.86, 1.8, -5.7, -2.6, -0.3], "optB88-vdW": [0.73, 1.56, -3.2, -0.5, 1.5], "RPBE": [0.98, 2.02, -8.0, -4.5, -2.0], "bonds_at_the_saddle": "N–C 2.12 Å", "log10_prefactor": 13.3}], "(Cp)*": [{"step": "(Cp)* → cyclo[CCHCHCHCH]* + H*", "rev-vdW-DF2": [0.44, 1.57, -2.5, 0.2, 2.0], "r²SCAN+rVV10": [0.42, 1.66, -3.5, -0.7, 1.3], "optB88-vdW": [0.38, 1.62, -3.1, -0.3, 1.6], "RPBE": [0.47, 1.72, -4.1, -1.2, 0.8], "bonds_at_the_saddle": "C–H 1.59 Å", "log10_prefactor": 13.9}]}, "the_precursor_alone": {"about": "One dose and purge of the precursor on the clean face at 400 °C, in rev-vdW-DF2's simulation.", "gases_given_off_less_taken_up_per_nm2": {"H2(g)": 3.6, "Sc(Me-amd)Cp2(g)": -0.86, "CpH(g)": 0.0084}, "left_on_each_nm2": {"cyclo[CCCCHCH]*": 1.3, "N*": 0.48, "Sc(Me-amd)(Cp)*": 0.41, "CN*": 0.39, "CHCC*": 0.27, "C*": 0.11}, "one_of_its_routes": "Sc(Me-amd)Cp2(g) → Sc(Me-amd)(Cp)* + cyclo[CCCCHCH]* + 3/2 H2(g)", "steps": [{"step": "Sc(Me-amd)Cp2(g) → Sc(Me-amd)Cp2*", "values": "as above"}, {"step": "Sc(Me-amd)Cp2* → Sc(Me-amd)(Cp)* + (Cp)*", "values": "as above"}, {"step": "(Cp)* → cyclo[CCHCHCHCH]* + H*", "values": "as above"}, {"step": "cyclo[CCHCHCHCH]* → cyclo[CCCHCHCH]* + H*", "rev-vdW-DF2": [0.13, 1.21, 2.5, 4.4, 5.8], "r²SCAN+rVV10": [0.09, 1.25, 2.1, 4.1, 5.5], "optB88-vdW": [0.15, 1.26, 2.0, 4.0, 5.4], "RPBE": [0.4, 1.56, -1.2, 1.3, 3.1], "bonds_at_the_saddle": "C–H 1.82 Å", "log10_prefactor": 15.0}, {"step": "cyclo[CCCHCHCH]* → cyclo[CCCCHCH]* + H*", "rev-vdW-DF2": [0.27, 1.38, -0.9, 1.5, 3.1], "r²SCAN+rVV10": [0.25, 1.43, -1.4, 1.0, 2.8], "optB88-vdW": [0.2, 1.38, -0.9, 1.5, 3.1], "RPBE": [0.27, 1.43, -1.4, 1.0, 2.7], "bonds_at_the_saddle": "C–H 1.66 Å", "log10_prefactor": 13.6}, {"step": "2 H* → H2*", "times": "3/2", "values": "as above"}, {"step": "H2* → H2(g)", "times": "3/2", "values": "as above"}]}, "by_thermodynamics": {"about": "Each reactant's most favourable overall reaction by itself or with the film, whatever its rate, among the calculated solids and this network's gases, by rev-vdW-DF2's free energy at 300 °C.", "Sc(Me-amd)Cp2": {"reaction": "21/2 ScSi(s) + Sc(Me-amd)Cp2(g) → 19/2 ScH2(s) + 2 ScN(s) + 21/2 SiC(s) + 7/2 C(s)", "agreement": "The functionals agree on the sign at 300 °C, where they differ by up to 9.52 eV, or 87% of its mean size."}, "Si3H8": {"reaction": "Si3H8(g) → 3 Si(s) + 4 H2(g)", "agreement": "The functionals agree on the sign at 300 °C, where they differ by up to 0.66 eV, or 28% of its mean size."}}, "decomposition_in_the_gas": {"method": "Single points in Gaussian bases in our DFT code, on PBE0-D3(BJ) structures, for the single steps that a search with the learned potential OrbMol-v2 found likeliest. Saddles have transition-state theory's rates, and bonds that break without one a ceiling, from rejoining at every collision. The rates are for 10 Pa of the vapour in 100 Pa of N2, and are forward ones alone, so less is lost where the products rejoin. Surfaces, chains and routes of several steps aren't counted, and can be far faster. Against 5 measured rates of silanes' and aluminium alkyls' eliminations at high pressure, the rates were off by a mean factor of 18.1 in ωB97M-V, 19.8 in PBE0-D3(BJ) and 86.0 in r²SCAN-D4. As free-energy barriers, in ωB97M-V, 8 differences between them of over 0.2 eV (0.68 on average) were 29% off, and 100% had the right sign. So ωB97M-V missed our pass mark (tenfold, with differences under 50% off and 85% right in sign). No transition metal's rate was checked, nor the slowing at low pressure. These rates aren't in the simulation.", "Sc(Me-amd)Cp2": {"fastest_at_400_°C": "Sc(Me-amd)Cp2 → Sc(CH3)Cp2 + CH3NCNCH3", "doubts": ["The total lacks Sc(Me-amd)Cp2 → ScHCp2 + CH3NC(CH3)NCH2, which has no rate but may be faster."], "log10 of a ceiling on the calculated channels' forward rate per second at 200, 300 and 400 °C": {"ωB97M-V": [-14.4, -9.5, -6.1], "PBE0-D3(BJ)": [-13.9, -8.6, -5.5], "r²SCAN-D4": [-12.3, -7.7, -4.3], "ωB97M(2)": [-14.4, -9.6, -6.1], "CCSD(T)": [-14.2, -9.4, -6.0]}}, "Si3H8": {"fastest_at_400_°C": "Si3H8 → SiH3SiH + SiH4", "log10 of a ceiling on the calculated channels' forward rate per second at 200, 300 and 400 °C": {"ωB97M-V": [-6.4, -2.3, 0.6], "PBE0-D3(BJ)": [-8.8, -4.2, -1.2], "r²SCAN-D4": [-8.9, -4.2, -1.1], "ωB97M(2)": [-6.9, -2.7, 0.2], "CCSD(T)": [-7.0, -2.7, 0.2]}}}}, "simulated_growth": {"about": "Simulated every 25 °C. Growth is the metal's atoms a nm² in the last cycle, and counts from 0.15. It's unlimited, as in chemical vapour deposition, if it's over 30 or if a dose of the precursor by itself still deposits over a quarter as much after 200 to 1,900 s of it, on the shared steps, which lack any traps or routes that this cycle's add. That deposit may then still be changing, by tenfold or more. What one reactant deposits otherwise is named at about that share, and etching is a net loss of the metal. Such rates assume an endless supply of gas. Self-limited growth needn't be saturated, since the cycle may clear the residues that stop a reactant by itself. A window is where growth is self-limited, the metal's share of the deposit is within 9 at.% of the film's, the precursor doesn't go on depositing with its residues, and no foreign solid is named. One is named only if it's favoured at the end of every dose (in unlimited growth, of the precursor's), among the elements and the incomplete set of compounds, nearly all binary, that were calculated. The face also has to hold over one atom a nm² of each of its foreign elements, even if only in whole ligands, so a solid may be favoured within a window too. Of several, the one that gains most for each of its atoms is named, though another may be more stable. All four functionals put every checked deposition from a halide, a carbonyl or RuO4 too far uphill, by about half of its enthalpy's mean size, so a lack of growth, or etching, may be false even where they agree.", "doubt": "As the precursor lands, a ligand already lets go of much of its hold on the metal, so its binding includes that, and its first barriers aren't those of the whole molecule. Whether a search finds such a form is partly chance, and can make similar precursors' binding differ by over 2 eV. The precursor's carbon has no sink in the model's main runs, so any that stays shuts the face, and limits the growth by assumption. A lack of deposition by the precursor alone, or a window's upper end, is therefore no sign that it's stable. In the other limit, if its carbon can also become graphite with no barrier, which may be too easy, the precursor alone first goes on depositing at 450 °C in rev-vdW-DF2. Only bare C atoms and chains become graphite, so any other fragments can jam the face, and delay that by over 100 K.", "rev-vdW-DF2": {"outcomes": {"50 to 650 °C": "no growth of ScSi, with solid SiC favoured"}, "°C": [100, 150, 200, 250, 300, 350, 400], "Sc in a cycle": [0, 0, 0, 0, 0.005, 0, 0], "Si in a cycle": [0, 0, 0, 0, 0.005, 0, 0], "Sc from the precursor alone, with no sink for its carbon": [0, 0, 0, 0, 0, 0.026, 0], "Sc from the precursor alone, if its residues can form solids, and its carbon graphite, with no barrier": [0, 0, 0, 0, 0, 0.021, 0.049], "C left in broken ligands by its first dose": [0, 0.0077, 0.18, 2.8, 5.8, 6.4, 8.1], "at_400_°C_where_the_cycles_give_no_growth": {"left_on_each_nm2": {"Si*": 17, "cyclo[CCCCHCH]*": 2.6, "N*": 1.6, "C2*": 0.56}, "most_limiting_step": "The face is still slowly filling with C, of which the doses remove less than they bring."}}, "r²SCAN+rVV10": {"outcomes": {"50 °C": "no growth of ScSi", "75 to 650 °C": "no growth of ScSi, with solid SiC favoured"}, "°C": [100, 150, 200, 250, 300, 350, 400], "Sc in a cycle": [0, 0, 0, 0, 0, 0, 0], "Si in a cycle": [0, 0, 0, 0, 0, 0, 0], "Sc from the precursor alone, with no sink for its carbon": [0, 0, 0, 0, 0, 0, 0.0099], "Sc from the precursor alone, if its residues can form solids, and its carbon graphite, with no barrier": [0, 0, 0, 0, 0, 0, 0.014], "C left in broken ligands by its first dose": [0, 0, 0.07, 0.87, 5.6, 7.5, 11], "at_400_°C_where_the_cycles_give_no_growth": {"left_on_each_nm2": {"Si*": 15, "cyclo[CCCCHCH]*": 2.3, "N*": 2.1, "CHCC*": 0.25}, "most_limiting_step": "None was confirmed. Making Sc(cyclo[CCHCHCHCH])(Cp)* → Sc(Cp)* + cyclo[CCHCHCHCH]* ten times faster both ways raises the growth a few cycles later from 0.0009 to 0.0029, the most of 24 tried that pile up no residue, but that gain fades. Over the last 20 of 200 more cycles the mean growth is 0.00011 with that haste, and 0.00043 without. No other step was followed so long."}}, "optB88-vdW": {"outcomes": {"50 to 650 °C": "no growth of ScSi, with solid SiC favoured"}, "°C": [100, 150, 200, 250, 300, 350, 400], "Sc in a cycle": [0, 0, 0, 0, 0, 0, 0], "Si in a cycle": [0, 0, 0, 0, 0, 0, 0], "Sc from the precursor alone, with no sink for its carbon": [0, 0, 0, 0, 0, 0.026, 0], "Sc from the precursor alone, if its residues can form solids, and its carbon graphite, with no barrier": [0, 0, 0, 0, 0, 0.029, 0.0052], "C left in broken ligands by its first dose": [0, 0.015, 0.2, 1.9, 6.1, 6.8, 8.9], "at_400_°C_where_the_cycles_give_no_growth": {"left_on_each_nm2": {"Si*": 16, "cyclo[CCCCHCH]*": 2.0, "N*": 1.9, "C2*": 1.2}, "most_limiting_step": "(Cp)* → cyclo[CCHCHCHCH]* + H*, in the dose and purge of Sc(Me-amd)Cp2. Its barrier on the bare face is 1.62 eV. Made ten times faster both ways, it raises the growth a few cycles later from 1.9e-06 to 6.1e-06, the most of 43 tried that pile up no residue. Over the last 20 of 200 more cycles the mean growth is 4.2e-06 with that haste, and 1.4e-06 without."}}, "RPBE": {"outcomes": {"50 to 650 °C": "no growth of ScSi"}, "°C": [100, 150, 200, 250, 300, 350, 400], "Sc in a cycle": [0, 0, 0, 0, 0, 0, 0], "Si in a cycle": [0, 0, 0, 0, 0, 0, 0], "Sc from the precursor alone, with no sink for its carbon": [0, 0, 0, 0, 0, 0, 0], "Sc from the precursor alone, if its residues can form solids, and its carbon graphite, with no barrier": [0, 0, 0, 0, 0, 0, 0], "C left in broken ligands by its first dose": [0, 0, 0, 0, 0, 0, 0], "at_400_°C_where_the_cycles_give_no_growth": {"left_on_each_nm2": {"Si*": 14}, "most_limiting_step": "Sc(Me-amd)Cp2* → Sc(Me-amd)(Cp)* + (Cp)*, in the dose and purge of Sc(Me-amd)Cp2. Its barrier on the bare face is 0.00 eV. Made ten times faster both ways, it raises the growth a few cycles later from 2.9e-05 to 5.3e-05, the most of 40 tried that pile up no residue. Over the last 20 of 200 more cycles the mean growth is 5e-05 with that haste, and 2.8e-05 without."}}, "rev-vdW-DF2, if every adsorbate crowds every other": {"50 to 250 °C": "no growth of ScSi", "275 °C": "no growth of ScSi, with solid SiC favoured", "300 °C": "no growth of ScSi, with solid C favoured", "325 to 450 °C": "no growth of ScSi, with solid SiC favoured", "475 to 650 °C": "no growth of ScSi"}}, "one_simulated_cycle": {"about": "Cycle 100 of rev-vdW-DF2's simulation at 400 °C, on each nm². Only the largest amounts are given.", "doses": [{"dose": "Sc(Me-amd)Cp2", "gases_given_off_less_taken_up": {}, "left_after_its_purge": {"Si*": 17, "cyclo[CCCCHCH]*": 2.6, "N*": 1.6, "C2*": 0.56, "CHCC*": 0.3}, "change_in_solids": {}}, {"dose": "Si3H8", "gases_given_off_less_taken_up": {}, "left_after_its_purge": {"Si*": 17, "cyclo[CCCCHCH]*": 2.6, "N*": 1.6, "C2*": 0.56, "CHCC*": 0.3}, "change_in_solids": {}}]}, "simulated_window_up_to_400_°C": {"rev-vdW-DF2": "none", "r²SCAN+rVV10": "none", "optB88-vdW": "none", "RPBE": "none", "agreement": "No functional has one.", "rev-vdW-DF2, if every adsorbate crowds every other": "none"}}